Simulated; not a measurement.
{"formula": "BaTi2F11", "space_group": "Ima2", "property": "effective masses", "method": {"name": "r²SCAN without spin–orbit coupling or phonons, as the bare bands' conductivity masses, averaged over each edge's carriers at 300 K", "program": "The DFT code and BoltzTraP2 26.3.1"}, "notes": ["A carrier's mass is the harmonic mean over directions.", "The distance to the next band is the least at one k-point, among the states within 0.1 eV of the edge.", "A density-of-states mass is that of one band with both spins which would hold as many carriers.", "The moments are held in their order, which a real crystal may have lost at 300 K. Another order, even of nearly the same energy, can halve or double a heavy mass.", "Values are capped at 50 mₑ. A heavier mass is only rough, and the interpolation's noise can make it far too light.", "Coordinates of k are in the reciprocal axes of the conventional cell.", "The remaining notes are on the crystal's structure and ground state.", "Where the moments lie on non-metals, the gap in r²SCAN can be far narrower than a hybrid functional's.", "r²SCAN can choose the wrong magnetic order, or give one to a crystal that really has none."], "caution": "Some of these results are doubtful; see the notes after them.", "values": {"electron_mass_mₑ": "over 50", "electron_masses_by_direction_mₑ": {"along c": "over 50", "along b": "over 50", "along a": "over 50"}, "electron_density_of_states_mass_mₑ": 21, "effective_density_of_conduction_states_at_300_K_per_cm3": 2.4e+21, "conduction_bottom_at": "zone-boundary point k = (1, 0, 0)", "distance_to_the_next_conduction_band_of_its_spin_eV": 0.0, "distance_to_the_conduction_bottom_of_the_other_spin_eV": 3.4, "hole_mass_mₑ": 10, "hole_masses_by_direction_mₑ": {"along c": 4.2, "along a": 21, "along b": "over 50"}, "hole_density_of_states_mass_mₑ": 8.9, "effective_density_of_valence_states_at_300_K_per_cm3": 6.7e+20, "valence_top_at": "zone-boundary point k = (1, 0, 0)", "distance_to_the_next_valence_band_of_its_spin_eV": 0.0, "distance_to_the_valence_top_of_the_other_spin_eV": 0.01}, "structure": {"cell": {"a": 11.395, "b": 7.898, "c": 10.903}, "sites": [["Ba", "4a", 0, 0, 0], ["Ti", "4b", 0.25, 0.1777, 0.2811], ["Ti", "4b", 0.25, 0.6988, 0.2274], ["F", "4b", 0.25, 0.0557, 0.7336], ["F", "4b", 0.25, 0.5471, 0.0748], ["F", "4b", 0.25, 0.5482, 0.8175], ["F", "8c", 0.1368, 0.1653, 0.1614], ["F", "8c", 0.1373, 0.2421, 0.8878], ["F", "8c", 0.1363, 0.6698, 0.346], ["F", "8c", 0.1363, 0.6926, 0.6374]], "relaxed_in": "r²SCAN", "starting_structure": "a calculated one from the Alexandria database"}, "ground_state": {"method": "r²SCAN", "program": "dft", "energy_above_hull_meV_per_atom": 84, "magnetic_order": "ferromagnetic", "kind_of_order_is_decided_in_this_method": false}, "notes_on_the_results": {"notes": ["Electrons, whose edge lies at the zone-boundary point k = (1, 0, 0): 200 mₑ along c, 330 along b and 4200 along a, with a harmonic mean of 360. Their density-of-states mass, that of one band with both spins which would hold as many carriers as all their valleys do, is 20.7 mₑ. At the edge's own wavevector, the next band of its spin lies 0.02 eV higher. Among the states within 0.1 eV of the edge, that vertical distance falls to zero. The other spin's edge lies about 3.40 eV higher.", "Holes, whose edge lies at the zone-boundary point k = (1, 0, 0): 4.19 mₑ along c, 21.3 along a and 130 along b, with a harmonic mean of 10.2. Their density-of-states mass, that of one band with both spins which would hold as many carriers as all their valleys do, is 8.94 mₑ. At the edge's own wavevector, the next band of its spin lies 0.19 eV lower. Among the states within 0.1 eV of the edge, that vertical distance falls to zero. The other spin's edge lies about 0.01 eV lower.", "The gap of these bands, 1.39 eV, is well under HSE06's, 3.13, so their edges may be other states than the real ones, or have other shapes.", "The remaining notes are on the crystal's structure and ground state.", "The magnetic order is undecided, since the lowest states are too close to rank with confidence."], "on_the_method": {"known_error": "We have no test on magnets or on bands as narrow as its electrons' and holes', whose masses depend strongly on the functional, and whose real carriers often hop as small polarons."}}, "run_times": {"this_property": ["r²SCAN single point with band energies, 5 runs (28 atoms, 96 k-points, spin-polarised): from 33 s (bands at 25 k-points) to 3.8 min (bands at 320 k-points) on 16 vCPUs (AMD EPYC), summing to 11 min.", "BoltzTraP2, band interpolation and Boltzmann transport (28 atoms, 12 bands, 237 irreducible k-points): 4 s on 4 vCPUs (AMD EPYC).", "Together these used 3.0 vCPU-hours."]}}